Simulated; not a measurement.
{"formula": "CrMnRu4Ga2", "space_group": "P4/mmm", "property": "plasma frequency and Fermi velocity", "method": {"name": "r²SCAN", "program": "The DFT code and BoltzTraP2 26.3.1", "known_error": "In our tests on 28 metals, its plasma frequencies missed the measured ones by 13% in the median and were mostly too high, most of all in the magnets Fe and FeSn, at 1.7 and 2.6 times the measured."}, "notes": ["BoltzTraP2 interpolated the bands from 1104 irreducible k-points. The sums over the Fermi surface are at 300 K, without spin–orbit coupling, averaged over magnetic domains. The plasma frequency is Drude's, unscreened. All electrons are taken to have one mean free path λ, which isn't calculated. Correlations that make electrons heavier are left out.", "These are the figures of the magnetic order that is given, and can change much with that order.", "The remaining notes are on the crystal's structure and ground state.", "r²SCAN can give a metal moments that are too large, or that the real one lacks, and can choose the wrong order."], "caution": "The crystal's structure or ground state is in some doubt; see the notes after the results.", "values": {"plasma_frequency_eV": 2.55, "rms_fermi_velocity_1e5_m_per_s": 2.05, "resistivity_times_mean_free_path_1e-16_ohm_m2": 18.4, "lowest_plasma_frequency_eV": 2.42, "highest_plasma_frequency_eV": 2.79, "resistivity_times_mean_free_path_along_best_axis_1e-16_ohm_m2": 16.0, "resistivity_times_mean_free_path_along_worst_axis_1e-16_ohm_m2": 19.9}, "structure": {"cell": {"a": 4.224, "c": 5.948}, "sites": [["Cr", "1a", 0, 0, 0], ["Mn", "1d", 0.5, 0.5, 0.5], ["Ru", "4i", 0, 0.5, 0.2522], ["Ga", "1b", 0, 0, 0.5], ["Ga", "1c", 0.5, 0.5, 0]], "relaxed_in": "r²SCAN", "starting_structure": "a calculated one from the Open Quantum Materials Database"}, "ground_state": {"method": "r²SCAN", "program": "dft", "energy_above_hull_meV_per_atom": 0, "magnetic_order": "antiferromagnetic"}, "notes_on_the_results": {"notes": ["The plasma frequency is 2.42 eV in the ab plane and 2.79 along c, with a root mean square of 2.55. On their own k-mesh, these sums have 0.79 states per eV and atom at the Fermi level.", "The resistivity times λ is 19.9 × 10⁻¹⁶ Ω m² in the ab plane and 16.0 along c, with a harmonic mean of 18.4.", "The remaining notes are on the crystal's structure and ground state.", "In its magnetic order, a distortion shifts atoms by up to 0.01 Å, which is averaged out in the structure that is given."]}, "run_times": {"this_property": ["r²SCAN single point with band energies, 9 runs (16 atoms, 432 k-points, spin-polarised): from 41 s (bands at 69 k-points) to 2.0 min (bands at 320 k-points) on 16 vCPUs (AMD EPYC), summing to 14 min.", "BoltzTraP2, band interpolation and Boltzmann transport, 4 runs (16 atoms, 22 bands): from 5 s (69 irreducible k-points) to 11 s (1,104 irreducible k-points) on 4 vCPUs (AMD EPYC), summing to 29 s.", "Together these used 3.8 vCPU-hours."]}}